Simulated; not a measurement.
{"formula": "Pb5MnS6", "space_group": "C2/m", "property": "electric field gradients and quadrupole couplings", "method": {"name": "r²SCAN+rVV10", "program": "dft", "known_error": "In our tests on 74 crystals, none a known magnet or with a U, 83 quadrupole couplings lay typically 10% from the measured ones, but small ones can be far off, and in four salts with nearly degenerate d orbitals Fe's Mössbauer splittings were mostly 1.6 to 3 times too large."}, "notes": ["The gradients are for atoms at rest. Vzz is the tensor's principal value of largest size. A coupling is the size of eQVzz/h, for the isotope's tabulated quadrupole moment Q (Stone, IAEA, INDC(NDS)-0833, 2021). A site's number counts its element's sites in the structure's order.", "Spin–orbit coupling is left out, which can move the gradients at and beside Pb. In our tests it moved some heavy elements' by next to nothing, and Bi's in Bi₂Se₃ by over half.", "We haven't compared a gradient at Pb1, Pb2 and Pb3 with measurement, so the known error doesn't cover it.", "The gradients are those of the magnetic state, whose order, uneven filling of the orbitals or slight distortion can give a site a gradient or an asymmetry that the structure's symmetry forbids. Where it makes a site's atoms differ, the largest is given. An NQR line leaves out the hyperfine field of that order, which would split it.", "The remaining notes are on the crystal's structure and ground state.", "Without spin–orbit coupling, the gap in r²SCAN+rVV10 of a compound of Pb, Bi or Po can be far wider than the real one, as it is in PbTe and Bi₂Te₃.", "With spin–orbit coupling a gap in r²SCAN+rVV10 is usually too narrow, so it needn't be nearer the real one than the gap without.", "r²SCAN+rVV10 can choose the wrong magnetic order, or give one to a crystal that really has none."], "values": {"sites": {"Pb1": {"Vzz_1e21_V_per_m2": 10.6, "asymmetry": 0.68}, "Pb2": {"Vzz_1e21_V_per_m2": 5.42, "asymmetry": 0.33}, "Pb3": {"Vzz_1e21_V_per_m2": 2.42, "asymmetry": 0.17}, "Mn": {"Vzz_1e21_V_per_m2": 2.93, "asymmetry": 0.02, "Vzz_axis": "towards a neighbouring S", "isotope": "55Mn", "quadrupole_coupling_size_MHz": 23.4, "highest_NQR_line_MHz": 7.01}, "S1": {"Vzz_1e21_V_per_m2": -1.62, "asymmetry": 0.25, "isotope": "33S", "quadrupole_coupling_size_MHz": 2.73, "highest_NQR_line_MHz": 1.38}, "S2": {"Vzz_1e21_V_per_m2": -1.41, "asymmetry": 0.31, "isotope": "33S", "quadrupole_coupling_size_MHz": 2.37, "highest_NQR_line_MHz": 1.21}}}, "structure": {"cell": {"a": 7.169, "b": 12.27, "c": 7.14, "beta": 109.36}, "sites": [["Pb", "2a", 0, 0, 0], ["Pb", "4g", 0, 0.3345, 0], ["Pb", "4h", 0, 0.1689, 0.5], ["Mn", "2d", 0, 0.5, 0.5], ["S", "4i", 0.2722, 0, 0.7482], ["S", "8j", 0.2253, 0.3491, 0.7259]], "relaxed_in": "r²SCAN+rVV10", "starting_structure": "a calculated one from the Alexandria database"}, "ground_state": {"method": "r²SCAN+rVV10", "program": "dft", "energy_above_hull_meV_per_atom": 35, "magnetic_order": "antiferromagnetic"}, "notes_on_the_results": {"notes": ["By Löwdin's projections, Mn's d orbitals hold 5.31 electrons, and dxy + dx²−y² − (dxz + dyz)/2 − dz² is +0.03, with z along the axis of Vzz. These counts move charge from anions to cations, so they compare only between sites with like neighbours, and to about 0.03 electron. A positive imbalance makes Vzz more positive, but uneven p orbitals, which aren't counted, often outweigh it."]}, "run_times": {"this_property": ["r²SCAN+rVV10 single point with electric field gradients (24 atoms, 81 k-points, spin-polarised): 49 s on 16 vCPUs (Intel Xeon).", "r²SCAN+rVV10 single point (24 atoms, 81 k-points, spin-polarised): 72 s on 16 vCPUs (Intel Xeon).", "Together these used 32 vCPU-minutes."]}}